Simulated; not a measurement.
{"formula": "C18H15ClO4", "space_group": "P2_1", "property": "effective masses", "method": {"name": "r²SCAN+rVV10 without spin–orbit coupling or phonons, as the bare bands' conductivity masses, averaged over each edge's carriers at 300 K", "program": "The DFT code and BoltzTraP2 26.3.1"}, "notes": ["A carrier's mass is the harmonic mean over directions.", "The distance to the next band is the least at one k-point, among the states within 0.1 eV of the edge.", "A density-of-states mass gives the effective density of states at 300 K, and can lie under the conductivity mass where a band isn't parabolic.", "Values are capped at 50 mₑ. A heavier mass is only rough, and the interpolation's noise can make it far too light.", "Coordinates of k are in the reciprocal axes of the conventional cell.", "The remaining notes are on the crystal's structure and ground state.", "In a crystal of molecules, the gap in r²SCAN+rVV10 was typically 35 to 45% narrower than by G₀W₀ in our tests."], "caution": "Some of these results are doubtful; see the notes after them.", "values": {"electron_mass_mₑ": 14, "electron_masses_by_direction_mₑ": {"at 2° from [101]": 7.0, "along b": 16, "at 15° from [10−1]": "over 50"}, "electron_density_of_states_mass_mₑ": 8.1, "effective_density_of_conduction_states_at_300_K_per_cm3": 5.8e+20, "conduction_bottom_at": "zone-boundary point k = (0.5, 0, −0.5)", "distance_to_the_next_conduction_band_eV": 0.0, "hole_mass_mₑ": "over 50", "hole_masses_by_direction_mₑ": {"along b": "over 50", "at 2° from a": "over 50", "at 2° from the normal to the ab plane": "over 50"}, "hole_density_of_states_mass_mₑ": 21, "effective_density_of_valence_states_at_300_K_per_cm3": 2.3e+21, "valence_top_at": "zone-boundary point k = (0, 0, 0.5)", "distance_to_the_next_valence_band_eV": 0.0}, "structure": {"cell": {"a": 9.802, "b": 6.45, "c": 12.979, "beta": 109.27}, "sites": [["C", "2a", 0.0331, -0.0018, 0.1859], ["C", "2a", 0.0874, 0.1009, 0.6883], ["C", "2a", 0.1226, 0.4478, 0.9938], ["C", "2a", 0.1447, 0.9824, 0.7819], ["C", "2a", 0.1601, 0.1108, 0.613], ["C", "2a", 0.2712, 0.8683, 0.7977], ["C", "2a", 0.2796, 0.4134, 0.0628], ["C", "2a", 0.2867, 1, 0.6272], ["C", "2a", 0.3031, 0.4882, 0.3423], ["C", "2a", 0.3079, 0.7893, -0.0001], ["C", "2a", 0.313, 0.4968, 0.2385], ["C", "2a", 0.3395, 0.876, 0.7185], ["C", "2a", 0.3409, 0.7421, 0.8967], ["C", "2a", 0.3414, 0.6671, 0.4061], ["C", "2a", 0.3597, 0.6721, 0.1976], ["C", "2a", 0.3648, 0.6221, 0.0858], ["C", "2a", 0.3894, 0.8442, 0.3669], ["C", "2a", 0.3998, 0.8473, 0.262], ["H", "2a", -0.0131, 0.1842, 0.6733], ["H", "2a", 0.0189, 0.0256, 0.2644], ["H", "2a", 0.0759, 0.1352, 0.1583], ["H", "2a", 0.1047, 0.8667, 0.1902], ["H", "2a", 0.0881, 0.9783, 0.8409], ["H", "2a", 0.1936, 0.8226, 0.9845], ["H", "2a", 0.2658, 0.3498, 0.372], ["H", "2a", 0.3288, 0.2995, 0.0241], ["H", "2a", 0.3324, 0.6666, 0.4872], ["H", "2a", 0.3427, 0.0131, 0.5683], ["H", "2a", 0.3654, 0.9341, 0.031], ["H", "2a", 0.4197, 0.9807, 0.4181], ["H", "2a", 0.4373, 0.7867, 0.7317], ["H", "2a", 0.4379, 0.9837, 0.2311], ["H", "2a", 0.4766, 0.5893, 0.0914], ["O", "2a", 0.0253, 0.4781, 0.0299], ["O", "2a", 0.1094, 0.4499, 0.8885], ["O", "2a", 0.2834, 0.334, 0.1672], ["O", "2a", 0.4316, 0.612, 0.8965], ["Cl", "2a", 0.0897, 0.2625, 0.4976]], "relaxed_in": "r²SCAN+rVV10", "starting_structure": "a measured one from the Crystallography Open Database"}, "ground_state": {"method": "r²SCAN+rVV10", "program": "dft", "energy_above_hull_meV_per_atom": 229, "magnetic_order": "none"}, "notes_on_the_results": {"notes": ["Electrons, whose edge lies at the zone-boundary point k = (0.5, 0, −0.5): 6.96 mₑ at 2° from [101], 15.9 along b and 98 at 15° from [10−1], with a harmonic mean of 13.8. Their density-of-states mass, with all bands and valleys, is 8.14 mₑ. At the edge's own wavevector, the next band lies 0.15 eV higher. Among the states within 0.1 eV of the edge, that vertical distance falls to zero.", "Holes, whose edge lies at the zone-boundary point k = (0, 0, 0.5): 73 mₑ along b, 120 at 2° from a and 520 at 2° from the normal to the ab plane, with a harmonic mean of 130. Their density-of-states mass, with all bands and valleys, is 20.5 mₑ. At the edge's own wavevector, the next band lies 0.07 eV lower. Among the states within 0.1 eV of the edge, that vertical distance falls to zero.", "HSE06 puts the valence top at zone-boundary point k = (0.5, 0, −0.5), so the holes' masses may differ from these."], "on_the_method": {"known_error": "We have no test on crystals of molecules or on bands as narrow as its electrons' and holes', whose masses depend strongly on the functional, and whose real carriers often hop as small polarons."}}, "run_times": {"this_property": ["r²SCAN+rVV10 single point with band energies, 5 runs (76 atoms, 12 k-points): from 27 s (bands at 1 k-point) to 5.8 min (bands at 320 k-points) on 16 vCPUs (Intel Xeon), summing to 14 min.", "BoltzTraP2, band interpolation and Boltzmann transport (76 atoms, 4 bands, 115 irreducible k-points): 3 s on 4 vCPUs (AMD EPYC).", "Together these used 3.8 vCPU-hours."]}}